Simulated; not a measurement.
{"formula": "BaCaAuBi", "space_group": "F-43m", "property": "Raman spectrum", "method": {"name": "harmonic modes at Γ, from force constants by displacements in r²SCAN+rVV10, and Born charges and Raman tensors by perturbation theory in r²SCAN, with Placzek's formula for a powder's areas at 532 nm and 300 K, off resonance", "program": "The DFT code, with our own scripts for the modes, their symmetries and their areas", "known_error": "In our tests on 40 insulators, half of 110 measured Raman lines were met within 1.4%, and nine in ten within 7%; the line of largest area was the one that is measured strongest in 8 of 10 crystals (whose spectra we took from memory), and no efficiency was set against a measured one."}, "notes": ["Strongest means of largest area. Widths aren't calculated, and a narrow line may stand taller.", "Only a few kinds of bond are examined in naming a mode's motion, so it may also stretch others.", "The vibrations are calculated without spin–orbit coupling, which can shift them with such heavy atoms.", "Stability away from Γ wasn't calculated.", "The remaining notes are on the crystal's structure and ground state.", "Without spin–orbit coupling, the gap in r²SCAN+rVV10 of a compound of Pb, Bi or Po can be far wider than the real one, as it is in PbTe and Bi₂Te₃.", "With spin–orbit coupling a gap in r²SCAN+rVV10 is usually too narrow, so it needn't be nearer the real one than the gap without."], "caution": "Some of these results are doubtful; see the notes after them.", "structure": {"cell": {"a": 7.942}, "sites": [["Ba", "4a", 0, 0, 0], ["Ca", "4b", 0.5, 0.5, 0.5], ["Au", "4c", 0.25, 0.25, 0.25], ["Bi", "4d", 0.75, 0.75, 0.75]], "relaxed_in": "r²SCAN+rVV10", "starting_structure": "a calculated one from the Alexandria database"}, "values": {"lines_allowed_by_symmetry": 3, "strongest_line_cm-1": 101, "strongest_line_percent_of_area": 95, "strongest_line_efficiency_1e-9_per_cm_per_sr": 12000, "total_efficiency_1e-9_per_cm_per_sr": 12000, "lines": [{"frequency_cm-1": 39, "symmetry": "T2", "area_percent_of_strongest": null, "kinetic_energy_and_motion": "Au 66%, Bi 21%"}, {"frequency_cm-1": 101, "symmetry": "T2", "area_percent_of_strongest": 100, "kinetic_energy_and_motion": "Ba 51%, Bi 42%; stretches Ba–Bi"}, {"frequency_cm-1": 130, "symmetry": "T2", "area_percent_of_strongest": 5, "kinetic_energy_and_motion": "Ca 81%, Ba 18%; stretches Ca–Bi"}], "optical_modes_by_where_symmetry_allows_them": {"Raman and infrared": "3T2"}, "mean_electronic_permittivity": 22.27}, "ground_state": {"method": "r²SCAN+rVV10", "program": "dft", "energy_above_hull_meV_per_atom": 84, "magnetic_order": "none"}, "notes_on_the_results": {"notes": ["Its lines under 50 cm⁻¹ aren't counted among the strongest, in the shares or in the efficiencies. They lie close to the laser's own line, and their areas go nearly as the inverse square of an unsure frequency. As calculated, and in percent of the strongest line above 50 cm⁻¹, the area is under 1 at 39 cm⁻¹.", "With a least direct gap of only 1.01 eV in r²SCAN+rVV10, the Raman strengths are rough, and in our test a gap of 1.2 eV gave ZnO the wrong strongest line. They grow fast as a gap narrows, so any error in the gap shows in them, and a laser of 2.33 eV that is near the real gap, or above it, gives other strengths, by resonance.", "Polar modes are given at their transverse frequencies, with only the Raman area that is scattered within about 15 cm⁻¹ of those. Their longitudinal and oblique waves scatter at other frequencies, up to 143 cm⁻¹, and are left out of the lines, the total and the shares."]}, "run_times": {"this_property": ["r²SCAN+rVV10 finite-difference Γ-point phonons with their ground state (4 atoms, 6×6×6 k-mesh): 56 s on 4 vCPUs (Intel Xeon).", "r²SCAN DFPT permittivity and Born charges with their ground state (4 atoms, 6×6×6 k-mesh, 10×10×10 k-mesh for the density and further k-points of its own for the field's response): 48 s on 4 vCPUs (AMD EPYC).", "r²SCAN DFPT Raman tensors and χ⁽²⁾ with their ground state (4 atoms, 4×4×4 k-mesh, 9×9×9 k-mesh for the density and further k-points of its own for the field's response): 9.1 min on 16 vCPUs (Intel Xeon).", "Together these used 2.6 vCPU-hours."]}}